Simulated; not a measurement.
{"formula": "SiSe2", "space_group": "P2_1/c", "property": "orbital make-up of the electronic states", "method": {"name": "r²SCAN+rVV10, with Löwdin's projections of the states", "program": "our DFT code", "known_error": "In our tests on 61 crystals, our DFT code and VASP agreed within 0.05 eV on a centre and 1 point on a share nine times in ten, but another choice of orbitals often changes a share by 10 to 60% of itself, and typically moves a centre by 0.1 eV, or by 0.3 for an early metal's d and 0.7 for a metal's p."}, "notes": ["Our DFT code projects the states on free atoms' orbitals, made orthogonal by Löwdin's method, and our own script averages over energy, so counts and shares are approximate.", "A shell's centre is the mean energy of the middle 80% of its filled states, over all its element's atoms, and its marks are the means around their 10% and 90% points. Its count includes its share of the bonds, so a formally empty shell has one too.", "Energies are from the valence-band top, and states are counted down to −17 eV. A shell may have gaps between its marks, so its centre is a mean and needn't be a level. Weight in a distant band can pull a mark far out, and the centre too.", "The shares of the highest filled and the lowest empty state are means over any states that are degenerate with them. Those within 0.3 eV can differ, since a flatter band nearby can outweigh that state.", "These states are calculated without spin–orbit coupling, which would split Se 4p.", "The remaining notes are on the crystal's structure and ground state.", "The gap in r²SCAN+rVV10 is typically 20 to 30% too narrow, by our tests."], "caution": "Some of these results are doubtful; see the notes after them.", "values": {"filled_shells": {"Si 3p": {"electrons_per_atom": 2.3, "centre_eV": null, "lower_mark_eV": null, "upper_mark_eV": -2.0}, "Se 4p": {"electrons_per_atom": 4.4, "centre_eV": -2.22, "lower_mark_eV": -5.7, "upper_mark_eV": -0.4}}, "shares_within_0.3_eV_of_the_valence_band_top_percent": {"Se 4p": 96, "Si 3p": 1, "the rest": 2}, "shares_within_0.3_eV_of_the_conduction_band_bottom_percent": {"Se 4p": 46, "Si 3p": 13, "the rest": 41}, "shares_of_the_highest_filled_state_percent": {"Se 4p": 97, "Si 3p": 1, "the rest": 2}, "shares_of_the_lowest_empty_state_percent": {"Se 4p": 47, "Si 3p": 12, "the rest": 41}}, "structure": {"cell": {"a": 6.303, "b": 16.983, "c": 6.173, "beta": 100.23}, "sites": [["Si", "4e", 0.1231, 0.0644, 0.1221], ["Si", "4e", 0.3649, 0.1951, 0.3578], ["Se", "4e", 0.0084, 0.0488, 0.7525], ["Se", "4e", -0.0024, 0.681, 0.2583], ["Se", "4e", 0.4929, 0.1918, 0.7288], ["Se", "4e", 0.4856, 0.0778, 0.2434]], "relaxed_in": "r²SCAN+rVV10", "starting_structure": "a calculated one from the Materials Cloud three-dimensional crystals database, as copied in the data set Massive Atomic Diversity"}, "ground_state": {"method": "r²SCAN+rVV10", "program": "our DFT code", "energy_above_hull_meV_per_atom": 0, "magnetic_order": "none"}, "notes_on_the_results": {"notes": ["Part of Si 3p lies far down, among the s bands, which pull its lower mark down to −13.0 eV, and can pull its centre too, which comes out at −5.70 eV, so neither is given as a value.", "The rest of the states lies in shells that aren't named, such as most elements' outer s, or in no orbital, as between the atoms. At the conduction-band bottom it is so large that the named shells are a poor description."]}, "run_times": {"this_property": ["Our DFT code, r²SCAN+rVV10 single point with density of states (24 atoms, 48 k-points, 324-point k-mesh for the density of states): 3.0 min on 16 vCPUs (AMD EPYC)."]}}